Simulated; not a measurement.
{"formula": "Zn2TeSe", "space_group": "Cm", "property": "point defect", "of": {"defect": "Se on Zn's site", "site": ["Zn", "2a", 0.2363, 0, 0.7482]}, "method": {"name": "r²SCAN+rVV10 supercell at one k-point, searched from several starting structures in PBEsol, corrected for its size, and set against HSE06's band edges", "program": "VASP 6.6.1, with our DFT code for the band edges and the permittivity, and pydefect 0.10.1 for the correction", "known_error": "This sort of defect wasn't checked systematically, but donors' levels deeper than 0.1 eV were 0.4 eV from measured ones on average, and anion vacancies' 0.6 eV; formation energies were 0.5 eV off for Schottky and Frenkel pairs, nearly all in halides, and a like calculation of neutral oxygen vacancies was 0.8 eV off."}, "notes": ["Charges from +4 to −2 were calculated, in a supercell of 48 atoms whose images lie 11.0 Å apart. There, at one mean-value k-point, away from Γ, VASP relaxed 29 defect structures with PBEsol, and then, with r²SCAN+rVV10, the best at each charge that the defect held. A relaxation stops, often at its first step in the second functional, once it is predicted to gain under 4 meV more in the first or 8 meV in the second, and that gain is counted. One that runs out of steps may have up to 50 meV left. The size correction (after Kumagai and Oba) uses a static permittivity of 9.9 to 10.1 by axis. Of three sites it is on the one that is lowest at a charge of +4, by 0.20 and 0.57 eV in PBEsol. Its other charges were started only there, and on another site its levels may differ. Of the four sites that Zn has, only three were calculated.", "The remaining notes are on the crystal's structure and ground state.", "The gap in r²SCAN+rVV10 is typically 20 to 30% too narrow, by our tests.", "With spin–orbit coupling a gap in r²SCAN+rVV10 is usually too narrow, so it needn't be nearer the real one than the gap without."], "caution": "Some of these results are doubtful; see the notes after them.", "structure": {"cell": {"a": 13.736, "b": 4.154, "c": 7.17, "beta": 100.22}, "sites": [["Zn", "2a", 0, 0, 0], ["Zn", "2a", 0.2363, 0, 0.7482], ["Zn", "2a", 0.4827, 0, 0.4668], ["Zn", "2a", 0.7463, 0, 0.2215], ["Te", "2a", 0.4301, 0, 0.8009], ["Te", "2a", 0.6761, 0, 0.54], ["Se", "2a", 0.1819, 0, 0.0543], ["Se", "2a", 0.9276, 0, 0.2906]], "relaxed_in": "r²SCAN+rVV10", "starting_structure": "a calculated one from the Alexandria database"}, "values": {"host_band_gap_eV": 2.1, "stable_charges": [1, 0, -1, -2], "transition_levels": [{"charges": "+1/0", "above_valence_band_eV": 0.39, "below_conduction_band_eV": 1.72}, {"charges": "0/-1", "above_valence_band_eV": 1.41, "below_conduction_band_eV": 0.7}, {"charges": "-1/-2", "above_valence_band_eV": 1.41, "below_conduction_band_eV": 0.69}], "formation_energy_with_fermi_level_at_valence_band_top_eV": {"+2": 2.14, "+1": 2.09, "0": 2.48, "-1": 3.88, "-2": 5.3}, "formation_energy_with_fermi_level_in_mid_gap_eV": 2.48, "growth_for_these_energies": {"favours_the_defect": "most", "chemical_potentials_from_elements_at_0_K_eV": {"Se": -0.59, "Zn": -1.07}, "in_equilibrium_with": ["the phases into which the crystal would decompose, in its place", "elemental Te", "solid ZnSe from the Materials Project", "solid ZnTe from the Materials Project"]}, "opposite_growth": {"chemical_potentials_from_elements_at_0_K_eV": {"Se": -1.66, "Zn": 0.0}, "in_equilibrium_with": ["the phases into which the crystal would decompose, in its place", "elemental Zn", "solid ZnSe from the Materials Project"], "adds_to_formation_energy_eV": 2.14}, "unpaired_electrons": {"+1": 1, "0": 0, "-1": 1, "-2": 0}, "capture_of_a_carrier": {"charge_before": -1, "captures": "hole", "zero_phonon_line_eV": 1.41, "relaxation_energy_eV": 0.86, "mean_phonon_energy_meV": 9, "huang_rhys_factor": 90.2, "classical_barrier_to_nonradiative_capture_eV": 0.09, "emission_peak_if_radiative_eV": 0.55, "emission_width_at_300_K_eV": 0.5}}, "ground_state": {"method": "r²SCAN+rVV10", "program": "our DFT code", "energy_above_hull_meV_per_atom": 18, "magnetic_order": "none"}, "notes_on_the_results": {"notes": ["Aligned by the mean electrostatic potential, HSE06's valence-band top lies 0.27 eV below r²SCAN+rVV10's, and its conduction-band bottom 0.24 eV above r²SCAN+rVV10's, whose gap is 1.59 eV with the supercell's settings. These values leave out spin–orbit coupling, which narrows the ground state's gap by 0.17 eV. Unless it is said below, a deep level stays put while those edges move, so its depth changes by that edge's shift.", "At a charge of +1, with one unpaired electron and 82% of the atoms' spin on one Te and one Se, it has 3 Te at 2.65 to 3.21 Å and 1 Se at 2.76 Å, where Zn had 1 Se at 2.44 Å and 3 Te at 2.61 Å, and lies 0.6 Å off the site. At a charge of 0, it has 2 Te at 2.64 Å and 1 Se at 2.73 Å, where Zn had 1 Se at 2.44 Å and 3 Te at 2.61 Å (of which 1 Te is now 3.52 Å away), and lies 0.9 Å off the site. At a charge of −1, with one unpaired electron and 73% of the atoms' spin on one Se and one Te, it has 1 Se at 2.45 Å, 1 Zn at 2.55 Å and 2 Te at 2.94 to 3.14 Å, where Zn had 1 Se at 2.44 Å and 3 Te at 2.61 Å (of which 1 Te is now 3.55 Å away), and lies 1.3 Å off the site, and one Se atom has moved 0.9 Å away from the defect's site. At a charge of −2, it has 2 Zn at 2.49 to 2.64 Å, 1 Se at 2.49 Å and 1 Te at 2.92 Å, where Zn had 1 Se at 2.44 Å and 3 Te at 2.61 Å (of which 2 Te are now 3.59 to 3.62 Å away), and lies 1.6 Å off the site, and one Se atom has moved 1.2 Å away from the defect's site.", "At a charge of +2 it or the atoms near it can rearrange, but the best such structure that was found misses being stable by 0.05 eV where it comes nearest: it has 3 Te at 2.72 to 2.79 Å and 1 Se at 2.72 Å, where Zn had 1 Se at 2.44 Å and 3 Te at 2.61 Å.", "These energies put the crystal 18 meV per atom above its competing phases of other formulas, which is within the functional's error, so it is taken as level with them, which narrows the chemical potentials' range or fixes them.", "At a charge of −1 the defect can capture a hole from the valence-band top, which frees 1.41 eV. The atoms then move, by 16.5 amu^½ Å in mass-weighted distance, and give 0.86 eV to phonons, so the emission peaks at 0.55 eV. Of that relaxation, 0.06 eV is the correction for the cell's size, mostly for the ions' polarisation beyond it. The motion and its forces are only those within the cell. By the forces that set off that motion, the phonons' mean energy is 9 meV, and so the Huang–Rhys factor is 90. That makes the band 0.21 eV wide at half its height in the cold, and 0.50 eV at 300 K. The two states' parabolas cross 0.09 eV up, which is the classical barrier to capture without light. Any error in HSE06's gap passes into these energies. Stiff modes rule the phonons' mean energy, so the Huang–Rhys factor is a lower bound. In our tests in GaN, this method's emission peaks were 0.15 to 0.9 eV too low.", "The charge −1 is stable by only 0.01 eV, which is within this method's error, so it may not be stable at all. Only the nearest neighbours are listed, so longer bonds may be left out.", "Another form of this crystal is 4 meV per atom lower, so this one may be unstable to a distortion that this supercell can't hold."]}, "run_times": {"this_property": ["Our DFT code, r²SCAN single point, 2 runs (8 atoms): 9 s (60 k-points) and 20 s (192 k-points) on 4 vCPUs (AMD EPYC).", "Our DFT code, r²SCAN single point with band energies, 4 runs (8 atoms): from 11 s (60 k-points, bands at 15 k-points) to 27 s (60 k-points, bands at 108 k-points) on 4 vCPUs (AMD EPYC), summing to 63 s.", "Our DFT code, HSE06 single point with band energies (8 atoms, 64 k-points, bands at 1 k-point): 72 s on 16 vCPUs (AMD EPYC).", "Our DFT code, r²SCAN DFPT Γ-point phonons, permittivity and Born charges with their ground state (8 atoms, 80 k-points, 480-point k-mesh for the density and further k-points of its own for the field's response): 2.2 min on 16 vCPUs (AMD EPYC).", "pydefect, finite-size charge corrections, 28 runs: 2 to 3 s each on 4 vCPUs, summing to 58 s.", "Its runs, timed or not, include those on the perfect crystal, and any on an element, but not those behind its hull of competing phases."]}}